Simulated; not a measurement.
{"formula": "SrMgIn2Al", "space_group": "I-4m2", "property": "relaxed structure and formation energy", "method": {"name": "r²SCAN", "program": "dft", "known_error": "On alloys and other crystals with few anions or none in our tests, it missed measured formation enthalpies by 0.05 eV per atom and volumes by 1.5% on average. Its competing phases and elements may have used any of our builds. Put on one zero, their energies agreed within 0.13 meV per atom in nine of ten, but about one magnetic run in fifty ended in another state."}, "notes": ["A learned potential took the relaxation's first steps, and DFT finished it. No distortion of lower symmetry was looked for, except any that an order of spins or orbitals brings, so the crystal may be unstable against one.", "The hull is built from a list of measured and predicted phases of these elements, in the same method. Most of those were relaxed by a learned potential and then loosely by DFT, which in a few left the potential's cell as it was.", "The states at the Fermi level are averaged over about 0.1 eV.", "Our list of phases has no other structure of this formula, so none was compared."], "values": {"formation_energy_eV_per_atom": -0.375, "energy_above_hull_meV_per_atom": 9, "cohesive_energy_eV_per_atom": 2.75, "band_gap_eV": 0.0, "states_at_fermi_level_per_eV_per_atom": 0.23, "unenhanced_sommerfeld_coefficient_mJ_per_K2_per_mol_of_atoms": 0.53, "density_g_per_cm3": 4.66, "volume_Å3_per_atom": 26.28, "magnetic_order": "none", "dimensions_of_bonding": 3, "is_polar": false, "nearest_neighbours_Å": {"In–In": 2.84, "In–Al": 2.85, "Mg–In": 2.85, "Sr–In": 3.55}, "neighbours": {"Sr": "8 In at 3.55 Å, 4 Mg at 3.87 Å and 4 Al at 3.87 Å", "Mg": "4 In at 2.85 Å, 4 Al at 3.25 Å and 4 Sr at 3.87 Å [distorted cuboctahedron]", "In": "1 In at 2.84 Å, 2 Mg at 2.85 Å, 2 Al at 2.85 Å and 4 Sr at 3.55 Å", "Al": "4 In at 2.85 Å, 4 Mg at 3.25 Å and 4 Sr at 3.87 Å [distorted cuboctahedron]"}, "lowest_mixture_of_other_formulas": [{"formula": "SrIn2", "space_group": "P6_3/mmc", "share_of_atoms": 0.3, "formation_energy_eV_per_atom": -0.621, "structure_is_from": "the Materials Project"}, {"formula": "SrAl4", "space_group": "I4/mmm", "share_of_atoms": 0.25, "formation_energy_eV_per_atom": -0.26, "structure_is_from": "the Materials Project"}, {"formula": "SrMgIn3", "space_group": "I-4m2", "share_of_atoms": 0.25, "formation_energy_eV_per_atom": -0.444, "structure_is_from": "the Materials Project"}, {"formula": "Mg3In", "space_group": "Pm-3m", "share_of_atoms": 0.2, "formation_energy_eV_per_atom": -0.111, "structure_is_from": "the Materials Project"}], "energy_above_that_mixture_meV_per_atom": 9}, "structure": {"cell": {"a": 4.598, "c": 12.429}, "sites": [["Sr", "2a", 0, 0, 0], ["Mg", "2c", 0, 0.5, 0.25], ["In", "4e", 0, 0, 0.3856], ["Al", "2d", 0, 0.5, 0.75]], "relaxed_in": "r²SCAN", "before_relaxation": {"source": "a calculated one from the Alexandria database", "space_group": "I-4m2", "cell": {"a": 4.629, "c": 12.47}, "sites": [["Sr", "2a", 0, 0, 0], ["Mg", "2c", 0, 0.5, 0.25], ["In", "4e", 0, 0, 0.3857], ["Al", "2d", 0, 0.5, 0.75]]}}, "notes_on_the_results": {"notes": ["The formation energy is relative to fcc Sr (ferromagnetic in r²SCAN, unlike the real metal; the moments lower that metal by about 8 meV per Sr atom), hcp Mg, tetragonal In and fcc Al.", "No moments survive from a start with parallel spins."]}, "run_times": {"relaxation_and_ground_state": ["The learned potential PET-MAD, first guess at the structure, which DFT may not use (5 atoms): 11 s on 4 vCPUs (AMD EPYC).", "r²SCAN single point, 4 runs (5 atoms): from 6 s (243 k-points, light settings) to 13 s (800 k-points) on 4 vCPUs (AMD EPYC), summing to 35 s.", "r²SCAN relaxation (5 atoms, 288 k-points, 5 steps): 13 s on 4 vCPUs (AMD EPYC).", "r²SCAN single point with band energies (5 atoms, 400 k-points, bands at 153 k-points): 25 s on 4 vCPUs (Intel Xeon).", "Together these used 5.6 vCPU-minutes."]}}